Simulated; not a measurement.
{"formula": "Mg2MnF6", "space_group": "P-31m", "property": "magnetic ground state among collinear orders", "method": {"name": "r²SCAN+U (U = 1.7 eV on Mn)", "program": "dft", "known_error": "On oxides and halides with a U in our tests, it told rightly whether a magnet has a net moment or is an antiferromagnet in 158 of 184, missed measured ordered moments by 0.3 μB on average, and gave an order to 10 of 11 that really have none. Its competing phases and elements may have used one too. Put on one zero, their energies agreed within 0.13 meV per atom in nine of ten, but about one magnetic run in fifty ended in another state."}, "notes": ["The moments are spins alone, and a site's is that within a sphere whose radius is about 0.4 of its atom's shortest bond.", "In our tests on five chlorides and bromides, the gap in r²SCAN with a U was up to 1.5 eV too narrow. We have tested no fluoride, whose gap may be several eV too narrow."], "caution": "Some of these results are doubtful; see the notes after them.", "values": {"magnetic_order": "antiferromagnetic", "kind_of_order_is_decided_in_this_method": false, "net_moment_μB_per_formula_unit": 0.0, "site_moments_μB": {"Mn": [4.32, -4.32]}, "list_of_orders": [{"order": "the ground state's order (spins opposed in all of the Mn–Mn pairs at 4.54 Å and none at 5.13 Å)", "energy_meV_per_magnetic_atom": -0.3}, {"order": "spins opposed in half of the Mn–Mn pairs at 4.54 Å and 2/3 at 5.13 Å", "energy_meV_per_magnetic_atom": -0.2}, {"order": "spins opposed in none of the Mn–Mn pairs at 4.54 Å and 2/3 at 5.13 Å", "energy_meV_per_magnetic_atom": -0.1}, {"order": "spins opposed in all of the Mn–Mn pairs at 4.54 Å and 2/3 at 5.13 Å", "energy_meV_per_magnetic_atom": -0.1}, {"order": "parallel spins", "energy_meV_per_magnetic_atom": 0}]}, "structure": {"cell": {"a": 5.127, "c": 4.545}, "sites": [["Mg", "2c", "1/3", "2/3", 0], ["Mn", "1b", 0, 0, 0.5], ["F", "6k", 0.3454, 0, 0.2315]], "relaxed_in": "r²SCAN+U (U = 1.7 eV on Mn)", "starting_structure": "a calculated one from the Alexandria database"}, "ground_state": {"method": "r²SCAN+U", "program": "dft", "energy_above_hull_meV_per_atom": 23}, "notes_on_the_results": {"notes": ["By their coarse meshes of k-points, the list's energies can be several meV off.", "The lowest orders that were compared lie within 1 meV per magnetic atom of each other, so in this method the crystal would order only below about 10 K, if at all, unless other pairs of spins couple more strongly.", "The magnetic order is undecided, since the lowest states are too close to rank with confidence. One of them has a net moment of 5.0 μB per formula unit, and the values are for another. Spins are opposed in all of the Mn–Mn pairs at 4.54 Å and in none at 5.13 Å. The spins form alternating (001) layers, 4.5 Å apart.", "This is the lowest state found from six collinear starts. The list's distances and energies, per Mn, are from rougher runs with fewer k-points, on the structure relaxed from parallel spins. With the full k-points, and relaxed only where that promised a gain, this state lies 0.3 meV per Mn below parallel spins. Relaxing this order promised next to no gain, so its structure is the one to which the parallel start relaxed. The gap depends on the order: in r²SCAN+U and on the same k-points, another state, with a net moment of 5.0 μB per formula unit, has a gap that is 0.42 eV narrower."]}}